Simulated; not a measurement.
{"formula": "Tl5IBr4", "space_group": "I4/mmm", "property": "spin–orbit splittings at the band edges", "method": {"name": "r²SCAN with spin–orbit coupling", "program": "dft", "known_error": "In our tests on 11 semiconductors with no atom heavier than tellurium, r²SCAN's split-off energies were typically 5% under the measured ones (in Carrier and Wei, arXiv:cond-mat/0403409), while its gaps are usually too narrow, and its spin splittings have had only one test against measurement (Sakano et al., arXiv:1205.3005)."}, "notes": ["The bands, and so the gap, were made self-consistent with spin–orbit coupling, with no atom moved.", "The crystal has an inversion, which with time reversal keeps every level twofold, so no band's spins are split.", "Coordinates of k are in the reciprocal axes of the conventional cell.", "The remaining notes are on the crystal's structure and ground state.", "Without spin–orbit coupling, the gap in r²SCAN+rVV10 of a halide of Tl or Pb is typically about 10% too narrow.", "With spin–orbit coupling a gap in r²SCAN+rVV10 is usually too narrow, so it needn't be nearer the real one than the gap without."], "structure": {"cell": {"a": 4.726, "c": 33.324}, "sites": [["Tl", "2a", 0, 0, 0], ["Tl", "4e", 0, 0, 0.1995], ["Tl", "4e", 0, 0, 0.3963], ["I", "2b", 0, 0, 0.5], ["Br", "4e", 0, 0, 0.1], ["Br", "4e", 0, 0, 0.2976]], "relaxed_in": "r²SCAN+rVV10", "starting_structure": "a calculated one from the Alexandria database"}, "values": {"r²SCAN_gap_without_the_coupling_eV": 1.96, "r²SCAN_gap_with_the_coupling_eV": 1.68, "valence_top_at": "zone-boundary point k = (0.5, 0, 0.5)", "conduction_bottom_at": "zone-boundary point k = (0.5, 0, 0.5)", "valence_spin_splitting_meV": 0, "valence_spin_splitting_coefficient_α_eV_Å": 0, "conduction_spin_splitting_meV": 0, "conduction_spin_splitting_coefficient_α_eV_Å": 0}, "ground_state": {"method": "r²SCAN+rVV10", "program": "dft", "energy_above_hull_meV_per_atom": 39, "magnetic_order": "none"}, "notes_on_the_results": {"notes": ["Without the coupling, neither edge is a threefold level that lies clear of the other bands, so no split-off energy is given.", "The remaining notes are on the crystal's structure and ground state.", "Another structure of this formula, one from Alexandria in space group C2/m, lies 8 meV per atom below the crystal."]}, "run_times": {"this_property": ["r²SCAN single point, 2 runs (10 atoms): 7 s (25 k-points) and 13 s (128 k-points) on 4 vCPUs (Intel Xeon).", "r²SCAN single point with band energies, 2 runs (10 atoms, 25 k-points): 13 s (bands at 31 k-points) and 21 s (bands at 16 k-points) on 4 vCPUs (Intel Xeon).", "r²SCAN+SOC single point with band energies (10 atoms, 25 k-points, with a search for the band edges over many further k-points): 10 s on 16 vCPUs (Intel Xeon).", "Together these used 6.3 vCPU-minutes."]}}